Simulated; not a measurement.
{"formula": "BiMnO(PO4)", "space_group": "P2_1/c", "property": "altermagnetism and spin splitting", "method": {"name": "r²SCAN+U (U = 1.7 eV on Mn)", "program": "dft", "known_error": "Its classing of a given order agreed with a second analysis for all 137 antiferromagnets in our tests, so it is as sure as the calculated order and structure."}, "notes": ["The values leave out spin–orbit coupling.", "The remaining notes are on the crystal's structure and ground state.", "In our tests on oxides of divalent Mn or Ni, the gap in r²SCAN with a U was mostly too narrow, by up to 1.8 eV.", "With spin–orbit coupling a gap in r²SCAN+U is usually too narrow, so it needn't be nearer the real one than the gap without.", "r²SCAN+U can choose the wrong magnetic order, or give one to a crystal that really has none."], "caution": "The crystal's structure or ground state is in some doubt; see the notes after the results.", "structure": {"cell": {"a": 5.369, "b": 11.37, "c": 7.635, "beta": 112.28}, "sites": [["Bi", "4e", 0.0643, 0.0969, 0.1861], ["Mn", "4e", 0.4432, 0.0897, 0.8119], ["P", "4e", 0.1867, 0.6501, 0.9795], ["O", "4e", 0.1199, 0.172, 0.5989], ["O", "4e", 0.2347, 0.0232, 0.9852], ["O", "4e", 0.27, 0.5784, 0.838], ["O", "4e", 0.271, 0.5823, 0.1676], ["O", "4e", 0.3178, 0.7269, 0.5079]], "relaxed_in": "r²SCAN+U (U = 1.7 eV on Mn)", "starting_structure": "a measured one from the Crystallography Open Database"}, "values": {"is_altermagnet": false, "largest_spin_moment_within_a_sphere_μB": 4.21, "best_other_order_less_best_altermagnet_meV_per_magnetic_atom": -1.5}, "ground_state": {"method": "r²SCAN+U", "program": "dft", "energy_above_hull_meV_per_atom": 0, "magnetic_order": "antiferromagnetic"}, "notes_on_the_results": {"notes": ["In the calculated order, spins are parallel out to 5.28 Å, and opposed in all of the Mn–Mn pairs at 5.37 Å and in none at 5.42 Å. The real crystal's pattern can be another.", "It isn't an altermagnet, since a translation takes one spin's atoms to the other's, which makes the two spins' bands the same at every k-point. Of the orders that were searched, the best altermagnet lies 1.5 meV per Mn higher. That compares the best order of each sort on the structure and k-points of the search's rougher runs, and so leaves out what each gains by relaxing.", "The remaining notes are on the crystal's structure and ground state.", "The ground state's band edges weren't searched for again with spin–orbit coupling, so its gap with that may be too wide."]}}